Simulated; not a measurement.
{"formula": "TmCrTeO6", "space_group": "P-31c", "property": "phonon spectrum", "method": {"name": "harmonic phonons by finite displacements in r²SCAN+U", "program": "Our DFT code for the forces and phonopy 4.13 for the interpolation, with our own scripts for the force constants and sums", "known_error": "In our tests of r²SCAN on magnetic insulators, mostly with a U, the highest optical frequency at Γ, without any longitudinal shift, was typically 1% from the measured one and at worst 35% (17 crystals), and the entropy, which lacks the spins' part, up to 22% too low (4)."}, "notes": ["The force constants are from frozen waves at 6 distinct wavevectors, on a superlattice that is at least 10 Å across.", "Its magnetic state has less symmetry than its space group, as has any distortion that comes with it, which can split modes, and where it makes two kinds of one named point, the softer is listed.", "The LO–TO splitting is from Born charges and ε∞ found by perturbation theory in our DFT code with PBEsol+U, on the crystal as relaxed in PBEsol+U, with a U of 2.8 eV on Cr, so the longitudinal modes and the highest frequency are less sure than the rest.", "The sums over the modes are given whether or not the crystal survives to each temperature, and leave out anharmonicity, thermal expansion and the spins' part.", "The sums also lack the part of the 4f electrons that are held in the core.", "An instability between the calculated wavevectors could be missed, as could a weak one to a uniform strain.", "The Debye temperature is that of a Debye spectrum with the same mean frequency, and can lie far from the usual one, which rests on the sound waves.", "The dispersion's lines are in the reciprocal axes of the conventional cell, and run from Γ up to the wave that doubles the primitive cell. A point with * is interpolated, which is least sure for the lowest branches, and can make a real mode imaginary. At ζ = 0 the longitudinal modes have their shift for that direction. The moments make some equivalent directions unlike. Each line is only one of those, and its indices don't say which.", "Our tests of these vibrations against measurement had no crystal with a partly filled 4f shell in the core.", "The values leave out spin–orbit coupling.", "The remaining notes are on the crystal's structure and ground state.", "Tm is calculated as trivalent, with its 4f electrons held in the core, so their moment and levels are left out. Its PAW file is pslibrary's, regenerated with an added f projector that was set by agreement with VASP.", "Tm's empty 4f level may really lie below the conduction band, and narrow the gap.", "In our tests on oxides, the gap in r²SCAN with a U missed measured ones by 0.5 eV on average, and was about as often too wide as too narrow.", "The ground state's values with spin–orbit coupling are our DFT code's without it, plus the changes that VASP finds in r²SCAN+U, since our DFT code can't add it with our PAW files that hold 4f electrons in the core.", "r²SCAN+U can choose the wrong magnetic order, or give one to a crystal that really has none."], "caution": "The crystal's structure or ground state is in some doubt; see the notes after the results.", "values": {"has_imaginary_modes": false, "highest_frequency_cm-1": 750, "optical_frequencies_at_gamma_cm-1": [110, 110, 116, 116, 148, 148, 149, 151, 174, 212, 216, 231, 231, 275, 275, 293, 335, 338, 338, 357, 358, 360, 378, 379, 387, 388, 396, 477, 477, 492, 492, 504, 505, 514, 514, 527, 546, 586, 588, 588, 593, 612, 613, 613, 668, 668, 682, 682, 715, 724, 749], "frequencies_at_zone_boundary_cm-1": {"M": [62, 92, 108, 109, 118, 119, 122, 126, 152, 154, 177, 189, 206, 215, 261, 262, 272, 274, 305, 306, 318, 319, 322, 334, 337, 343, 384, 391, 400, 409, 491, 495, 500, 500, 508, 514, 521, 526, 529, 535, 601, 607, 623, 625, 628, 629, 646, 647, 665, 666, 708, 711, 726, 734], "A": [63, 63, 63, 63, 92, 92, 140, 140, 140, 140, 191, 191, 220, 220, 252, 252, 252, 252, 310, 310, 349, 349, 349, 349, 383, 383, 384, 384, 384, 384, 482, 482, 483, 483, 510, 510, 511, 511, 549, 549, 590, 590, 600, 600, 600, 600, 676, 676, 676, 676, 719, 719, 747, 747], "L": [90, 90, 102, 102, 117, 117, 119, 119, 156, 156, 181, 181, 210, 210, 255, 255, 282, 282, 310, 310, 312, 312, 328, 328, 339, 339, 388, 388, 405, 405, 494, 494, 499, 499, 511, 511, 525, 525, 532, 532, 606, 606, 619, 619, 632, 632, 638, 638, 673, 673, 709, 709, 729, 729]}, "dispersion_cm-1": {"(ζ, 0, 0)": {"ζ = 0": [0, 0, 0, 110, 110, 116, 116, 148, 149, 151, 169, 174, 212, 216, 231, 233, 275, 275, 293, 335, 338, 357, 357, 358, 360, 378, 379, 387, 388, 396, 477, 492, 492, 497, 505, 514, 514, 527, 546, 568, 586, 588, 593, 612, 613, 613, 628, 668, 682, 682, 715, 724, 724, 749], "ζ = 1/4*": [60, 73, 85, 109, 111, 121, 126, 138, 144, 157, 167, 183, 199, 206, 243, 247, 270, 274, 298, 324, 334, 340, 345, 350, 351, 359, 383, 389, 393, 400, 485, 495, 495, 500, 505, 511, 520, 525, 536, 550, 600, 604, 611, 614, 614, 620, 635, 659, 675, 677, 712, 715, 731, 736], "ζ = 1/2": [62, 91, 108, 109, 118, 119, 122, 126, 152, 154, 177, 189, 206, 215, 261, 262, 272, 274, 305, 306, 318, 319, 322, 334, 338, 343, 384, 391, 400, 409, 491, 495, 500, 500, 508, 513, 521, 526, 530, 537, 601, 607, 623, 625, 627, 628, 646, 646, 665, 666, 708, 711, 726, 733]}, "(ζ, ζ, 0)": {"ζ = 0": [0, 0, 0, 110, 110, 116, 116, 148, 149, 151, 169, 174, 212, 216, 231, 233, 275, 275, 293, 335, 338, 357, 357, 358, 360, 378, 379, 387, 388, 396, 477, 492, 492, 497, 505, 514, 514, 527, 546, 568, 586, 588, 593, 612, 613, 613, 628, 668, 682, 682, 715, 724, 724, 749], "ζ = 1/3*": [93, 93, 106, 106, 115, 127, 138, 138, 152, 161, 165, 165, 224, 224, 234, 246, 278, 279, 294, 294, 326, 326, 345, 347, 348, 355, 363, 364, 400, 409, 491, 493, 494, 494, 516, 516, 516, 525, 533, 533, 615, 621, 621, 624, 624, 629, 633, 634, 672, 672, 710, 710, 726, 730], "ζ = 1/2": [62, 91, 108, 109, 118, 119, 122, 126, 152, 154, 177, 189, 206, 215, 261, 262, 272, 274, 305, 306, 318, 319, 322, 334, 338, 343, 384, 391, 400, 409, 491, 495, 500, 500, 508, 513, 521, 526, 530, 537, 601, 607, 623, 625, 627, 628, 646, 646, 665, 666, 708, 711, 726, 733]}, "(0, 0, ζ)": {"ζ = 0": [0, 0, 0, 110, 110, 116, 116, 148, 148, 151, 174, 188, 212, 223, 231, 231, 275, 275, 302, 335, 338, 338, 357, 358, 360, 378, 379, 387, 388, 396, 477, 477, 492, 492, 504, 505, 514, 514, 546, 553, 586, 589, 589, 593, 613, 613, 668, 668, 682, 682, 715, 724, 734, 749], "ζ = 1/4*": [33, 33, 48, 90, 90, 129, 129, 130, 146, 146, 184, 190, 215, 222, 237, 237, 268, 268, 304, 324, 342, 342, 355, 355, 370, 380, 380, 386, 386, 393, 478, 478, 488, 489, 507, 507, 513, 513, 547, 552, 587, 592, 592, 592, 609, 609, 671, 671, 681, 681, 717, 722, 739, 750], "ζ = 1/2": [63, 63, 63, 63, 92, 92, 140, 140, 140, 140, 191, 191, 220, 220, 252, 252, 252, 252, 310, 310, 349, 349, 349, 349, 383, 383, 384, 384, 384, 384, 482, 482, 483, 483, 510, 510, 511, 511, 549, 549, 590, 590, 600, 600, 600, 600, 676, 676, 676, 676, 719, 719, 747, 747]}}, "density_of_states": {"bin_width_cm-1": 40, "percent_of_modes": [0, 2, 8, 9, 4, 4, 6, 5, 10, 7, 2, 0, 12, 7, 1, 11, 6, 4, 3]}, "mean_frequency_cm-1": 398, "mean_frequency_by_element_cm-1": {"Tm": 126, "Cr": 334, "Te": 264, "O": 477}, "debye_temperature_of_the_mean_frequency_K": 764, "widest_gap_cm-1": 64, "branch_groups": [{"branches": 30, "range_cm-1": [0, 413], "kinetic_energy_percent": {"O": 48, "Tm": 20, "Te": 17, "Cr": 15}}, {"branches": 10, "range_cm-1": [477, 568], "kinetic_energy_percent": {"O": 87, "Cr": 11}}, {"branches": 10, "range_cm-1": [586, 682], "kinetic_energy_percent": {"O": 93}}, {"branches": 4, "range_cm-1": [701, 750], "kinetic_energy_percent": {"O": 94}}], "zero_point_energy_meV_per_atom": 74.1, "vibrational_free_energy_meV_per_atom": {"50 K": 74, "100 K": 73, "200 K": 65, "298 K": 51, "600 K": -27, "1000 K": -185}, "vibrational_entropy_J_per_K_mol_atoms": {"50 K": 1.0, "100 K": 3.9, "200 K": 10.7, "298 K": 17.1, "600 K": 31.6, "1000 K": 43.6}, "isochoric_heat_capacity_J_per_K_mol_atoms": {"50 K": 2.4, "100 K": 6.5, "200 K": 13.6, "298 K": 18.0, "600 K": 22.8, "1000 K": 24.1}, "isochoric_specific_heat_at_298_K_J_per_g_K": 0.365, "mean_on_site_force_constant_N_per_m": {"Tm": 193, "Cr": 406, "Te": 756, "O": 242}, "rms_displacement_along_one_axis_at_298_K_Å": {"Tm": 0.064, "Cr": 0.057, "Te": 0.052, "O": 0.073}, "rms_displacement_along_one_axis_at_0_K_Å": {"Tm": 0.03, "Cr": 0.035, "Te": 0.027, "O": 0.052}, "rms_displacement_by_axis_at_298_K_Å": {"Tm": {"c": 0.058, "perpendicular to c": 0.066}, "Cr": {"c": 0.066, "perpendicular to c": 0.053}, "Te": {"c": 0.057, "perpendicular to c": 0.049}, "O": {"c": 0.076, "perpendicular to c": 0.071}}}, "structure": {"cell": {"a": 5.102, "c": 9.535}, "sites": [["Tm", "2b", 0, 0, 0], ["Cr", "2c", "1/3", "2/3", 0.25], ["Te", "2d", "2/3", "1/3", 0.25], ["O", "12i", 0.009, 0.3621, 0.6384]], "relaxed_in": "r²SCAN+U (U = 1 eV on Cr)", "starting_structure": "a calculated one from the Materials Project"}, "ground_state": {"method": "r²SCAN+U", "program": "our DFT code", "energy_above_hull_meV_per_atom": 0, "magnetic_order_without_4f_moments": "antiferromagnetic"}, "notes_on_the_results": {"notes": ["The optical frequencies at Γ are without the shift of the longitudinal modes, which takes none above the highest.", "The zone's boundary is listed only where a wave doubles the cell. The softest mode there has 66% of its kinetic energy on Tm and 20% on Te, and moves the atoms mostly perpendicular to c. Tm moves furthest.", "The forces are those of its calculated antiferromagnetic order at 0 K.", "The remaining notes are on the crystal's structure and ground state.", "Learned potentials relaxed some other structures of this formula and put them higher, and DFT didn't calculate them, so one may still be lower."]}, "run_times": {"this_property": ["Our DFT code, r²SCAN+U single point, 134 runs (spin-polarised): from 40 s (36 atoms, 48 k-points) to 3.7 min (72 atoms, 24 k-points) on 16 vCPUs, summing to 3.4 h.", "Our DFT code, PBEsol+U single point (36 atoms, 24 k-points, spin-polarised): 53 s on 4 vCPUs (AMD EPYC).", "Our DFT code, PBEsol+U single point (36 atoms, 90 k-points, spin-polarised): 73 s on 16 vCPUs (AMD EPYC).", "Our DFT code, PBEsol+U relaxation (36 atoms, 24 k-points, spin-polarised, 5 steps): 2.0 min on 16 vCPUs (AMD EPYC).", "Our DFT code, PBEsol+U single point with band energies, 2 runs (36 atoms, 90 k-points, spin-polarised): 44 s (bands at 10 k-points) and 67 s (bands at 47 k-points) on 16 vCPUs (AMD EPYC).", "Our DFT code, PBEsol+U DFPT permittivity and Born charges with their ground state (36 atoms, 45 k-points, 96-point k-mesh for the field's response in a reduced basis, spin-polarised): 13 min on 16 vCPUs (AMD EPYC).", "phonopy, phonon spectrum and thermal properties from given force constants (18 atoms): 11 s on 4 vCPUs (AMD EPYC).", "phonopy, phonon density of states from given force constants (18 atoms): 5 s on 4 vCPUs (AMD EPYC).", "phonopy, phonon dispersion from given force constants (18 atoms): 2 s on 4 vCPUs (AMD EPYC).", "Together these used 59 vCPU-hours."]}}